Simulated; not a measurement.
{"material": "RuAl(110) on Mo₅Si₃(101) (W₅Si₃ structure)", "family": "metal films on silicides and a germanide", "design": {"metal": "RuAl(110)", "substrate": "Mo5Si3(101)"}, "interface": "RuAl(110) on Mo₅Si₃(101) (W₅Si₃ structure)", "metal_structure": "caesium chloride", "model": "A clean film on a clean face, at 0 K. It is strained to a common cell with at least six of its atoms to a layer, and never to a smaller one or a multiple of that, even where the two lattices match, so it usually meets the face at many different sites. The work of adhesion is the work to part them, or twice the metal's surface energy if that is less. The contact angle follows from it by the Young–Dupré equation.", "method": "r²SCAN+rVV10 with PAW at 450 eV, in the DFT code. The learned potential PET-MAD searched for the face's reconstruction and the film's placing, and DFT relaxed the lowest that it found, with the ceramic's lower half held and the film's outer layers rigid. There is no dipole correction. Each material's crystal and surface energy, and an insulator's band edges, were calculated once beforehand, and aren't among this design's timed runs.", "check_against_measurements": {"summary": "No measurement of wetting was found for these crystals, so the values are unchecked. On insulating oxides and halides, the same method's changes were 0.73 J/m² off, against 0.84 for predicting none.", "properties": {}}, "warnings": ["The film is perfectly ordered, and none of its elements is let gather at a face. Its contact angle is only formal."], "work_of_adhesion_J_per_m2": 4.27, "work_to_part_J_per_m2": 4.27, "work_to_part_before_sides_relax_J_per_m2": 4.97, "work_to_part_by_PET_MAD_J_per_m2": 3.76, "given_back_as_sides_relax_J_per_m2": {"film": 0.47, "ceramic": 0.24}, "contact_angle_degrees": 55, "metal_surface_energy_J_per_m2": 2.7, "ceramic_surface_energy_mean_of_both_faces_J_per_m2": 2.74, "first_layer_above_highest_ceramic_atom_angstrom": 1.86, "first_layer_to_nearest_ceramic_atom": {"Al–Mo": {"least_angstrom": 2.43, "mean_angstrom": 2.77, "film_atoms": 8, "film_atoms_near_the_least": 4, "near_means_within_angstrom": 0.35}, "Al–Si": {"least_angstrom": 2.6, "mean_angstrom": 2.93, "film_atoms": 8, "film_atoms_near_the_least": 5, "near_means_within_angstrom": 0.35}, "Ru–Mo": {"least_angstrom": 2.42, "mean_angstrom": 2.72, "film_atoms": 8, "film_atoms_near_the_least": 5, "near_means_within_angstrom": 0.35}, "Ru–Si": {"least_angstrom": 2.27, "mean_angstrom": 2.82, "film_atoms": 8, "film_atoms_near_the_least": 5, "near_means_within_angstrom": 0.35}}, "in_the_top_angstrom_of_a_cell_of_the_bare_face": "4 Mo and 3 Si", "area_angstrom2": 103.9, "film_principal_strains": [0.0571, -0.0198], "angle_as_laid_between_film_shortest_in_plane_bond_and_face_shortest_repeat_degrees": 9.6, "k_mesh": [4, 2, 1], "crystals": ["Mo₅Si₃ is indexed in I4/mcm, with a = 9.626 Å, c = 4.884 Å, as DFT relaxed it. It started from the Crystallography Open Database's entry 1537674, which PET-MAD relaxed first.", "RuAl is indexed in Pm-3m, with a = 2.977 Å, as DFT relaxed it. It started from the Crystallography Open Database's entry 1527371, which PET-MAD relaxed first."], "structure_relaxed_by_PET_MAD": {"cell_angstrom": [[7.231, 0.0, 0.0], [-1.649, 14.369, 0.0], [0.0, 0.0, 26.604]], "elements": ["Mo", "Mo", "Si", "Si", "Mo", "Mo", "Mo", "Mo", "Si", "Si", "Mo", "Mo", "Si", "Si", "Mo", "Mo", "Mo", "Mo", "Si", "Si", "Mo", "Mo", "Mo", "Mo", "Si", "Si", "Mo", "Mo", "Si", "Si", "Mo", "Mo", "Mo", "Mo", "Si", "Si", "Mo", "Mo", "Mo", "Mo", "Si", "Si", "Mo", "Mo", "Si", "Si", "Mo", "Mo", "Mo", "Mo", "Si", "Si", "Mo", "Mo", "Mo", "Mo", "Si", "Si", "Mo", "Mo", "Si", "Si", "Mo", "Mo", "Al", "Al", "Al", "Al", "Al", "Al", "Al", "Al", "Ru", "Ru", "Ru", "Ru", "Ru", "Ru", "Ru", "Ru", "Al", "Al", "Al", "Al", "Al", "Al", "Al", "Al", "Ru", "Ru", "Ru", "Ru", "Ru", "Ru", "Ru", "Ru", "Al", "Al", "Al", "Al", "Al", "Al", "Al", "Al", "Ru", "Ru", "Ru", "Ru", "Ru", "Ru", "Ru", "Ru", "Al", "Al", "Al", "Al", "Al", "Al", "Al", "Al", "Ru", "Ru", "Ru", "Ru", "Ru", "Ru", "Ru", "Ru"], "positions_angstrom": [[0.215, 2.797, 5.5], [-0.61, 9.981, 5.5], [3.582, 5.387, 5.701], [2.758, 12.571, 5.701], [5.658, 6.907, 6.023], [4.833, 14.091, 6.023], [1.06, 5.315, 5.846], [0.235, 12.499, 5.846], [5.086, 1.884, 5.702], [4.262, 9.068, 5.702], [2.802, 2.996, 6.24], [1.978, 10.18, 6.24], [1.584, 0.743, 6.118], [0.76, 7.928, 6.118], [5.663, 4.274, 6.687], [4.839, 11.458, 6.687], [3.82, 0.226, 7.247], [2.996, 7.41, 7.247], [0.738, 3.684, 7.829], [-0.086, 10.868, 7.829], [6.723, 1.484, 7.934], [5.898, 8.668, 7.934], [0.332, 6.184, 8.036], [-0.492, 13.368, 8.036], [4.383, 2.569, 8.097], [3.559, 9.754, 8.097], [2.993, 4.809, 8.265], [2.168, 11.994, 8.265], [4.981, 6.298, 8.513], [4.156, 13.482, 8.513], [2.007, 1.771, 8.852], [1.182, 8.956, 8.852], [5.887, 4.12, 9.522], [5.054, 11.311, 9.511], [2.094, 6.806, 9.891], [1.232, 13.978, 9.921], [4.875, 1.106, 10.118], [4.098, 8.328, 10.075], [-0.469, 6.855, 10.383], [-1.341, 14.106, 10.298], [3.51, 3.286, 10.308], [2.703, 10.528, 10.311], [1.224, 4.417, 10.366], [0.365, 11.594, 10.376], [-0.094, 2.21, 10.539], [-0.876, 9.369, 10.551], [4.111, 5.674, 10.98], [3.189, 12.916, 11.104], [2.126, 1.598, 11.696], [1.389, 8.878, 11.694], [6.123, 5.303, 12.595], [5.394, 12.336, 12.039], [5.003, 2.888, 12.33], [4.179, 10.113, 12.363], [6.624, 0.538, 12.536], [5.955, 7.847, 12.614], [2.755, 4.072, 12.584], [2.027, 11.306, 12.74], [1.402, 6.214, 12.483], [0.456, 13.29, 12.529], [4.101, 0.532, 12.77], [3.468, 7.614, 12.426], [0.348, 3.301, 12.788], [-0.39, 10.496, 12.893], [3.644, 15.958, 14.864], [6.085, 17.687, 15.218], [3.738, 21.23, 15.009], [8.508, 19.55, 14.926], [6.284, 22.956, 14.782], [4.112, 26.805, 14.795], [8.813, 24.83, 14.928], [8.302, 14.11, 14.976], [3.285, 13.083, 14.19], [6.059, 15.14, 14.703], [3.707, 18.552, 14.713], [8.462, 16.884, 14.449], [6.021, 20.271, 14.727], [3.958, 23.972, 14.833], [8.684, 22.224, 14.664], [6.437, 25.778, 14.864], [4.669, 14.114, 16.872], [7.203, 15.917, 16.962], [4.889, 19.479, 16.979], [9.651, 17.691, 16.872], [7.408, 21.312, 16.887], [5.185, 24.874, 16.968], [2.67, 23.08, 16.954], [7.749, 26.707, 16.951], [9.557, 15.018, 16.854], [4.77, 16.759, 16.97], [2.53, 20.385, 16.929], [7.325, 18.642, 16.97], [5.059, 22.182, 16.92], [2.85, 25.84, 16.842], [7.541, 23.978, 16.883], [7.006, 13.224, 16.914], [3.53, 15.906, 18.999], [6.036, 17.702, 18.999], [3.816, 21.294, 18.999], [8.542, 19.498, 18.999], [6.322, 23.09, 18.999], [4.101, 26.682, 18.999], [8.827, 24.886, 18.999], [8.256, 14.11, 18.999], [3.387, 13.212, 18.999], [5.893, 15.008, 18.999], [3.673, 18.6, 18.999], [8.399, 16.804, 18.999], [6.179, 20.396, 18.999], [3.958, 23.988, 18.999], [8.684, 22.192, 18.999], [6.464, 25.784, 18.999], [4.64, 14.11, 21.104], [7.146, 15.906, 21.104], [4.926, 19.498, 21.104], [9.652, 17.702, 21.104], [7.432, 21.294, 21.104], [5.211, 24.886, 21.104], [2.706, 23.09, 21.104], [7.717, 26.682, 21.104], [9.509, 15.008, 21.104], [4.783, 16.804, 21.104], [2.563, 20.396, 21.104], [7.289, 18.6, 21.104], [5.069, 22.192, 21.104], [2.848, 25.784, 21.104], [7.574, 23.988, 21.104], [7.003, 13.212, 21.104]]}, "structure_relaxed_by_DFT": {"cell_angstrom": [[7.231, 0.0, 0.0], [-1.649, 14.369, 0.0], [0.0, 0.0, 26.604]], "elements": ["Mo", "Mo", "Si", "Si", "Mo", "Mo", "Mo", "Mo", "Si", "Si", "Mo", "Mo", "Si", "Si", "Mo", "Mo", "Mo", "Mo", "Si", "Si", "Mo", "Mo", "Mo", "Mo", "Si", "Si", "Mo", "Mo", "Si", "Si", "Mo", "Mo", "Mo", "Mo", "Si", "Si", "Mo", "Mo", "Mo", "Mo", "Si", "Si", "Mo", "Mo", "Si", "Si", "Mo", "Mo", "Mo", "Mo", "Si", "Si", "Mo", "Mo", "Mo", "Mo", "Si", "Si", "Mo", "Mo", "Si", "Si", "Mo", "Mo", "Al", "Al", "Al", "Al", "Al", "Al", "Al", "Al", "Ru", "Ru", "Ru", "Ru", "Ru", "Ru", "Ru", "Ru", "Al", "Al", "Al", "Al", "Al", "Al", "Al", "Al", "Ru", "Ru", "Ru", "Ru", "Ru", "Ru", "Ru", "Ru", "Al", "Al", "Al", "Al", "Al", "Al", "Al", "Al", "Ru", "Ru", "Ru", "Ru", "Ru", "Ru", "Ru", "Ru", "Al", "Al", "Al", "Al", "Al", "Al", "Al", "Al", "Ru", "Ru", "Ru", "Ru", "Ru", "Ru", "Ru", "Ru"], "positions_angstrom": [[0.215, 2.797, 5.5], [-0.61, 9.981, 5.5], [3.582, 5.387, 5.701], [2.758, 12.571, 5.701], [5.658, 6.907, 6.023], [4.833, 14.091, 6.023], [1.06, 5.315, 5.846], [0.235, 12.499, 5.846], [5.086, 1.884, 5.702], [4.262, 9.068, 5.702], [2.802, 2.996, 6.24], [1.978, 10.18, 6.24], [1.584, 0.743, 6.118], [0.76, 7.928, 6.118], [5.663, 4.274, 6.687], [4.839, 11.458, 6.687], [3.82, 0.226, 7.247], [2.996, 7.41, 7.247], [0.738, 3.684, 7.829], [-0.086, 10.868, 7.829], [6.723, 1.484, 7.934], [5.898, 8.668, 7.934], [0.332, 6.184, 8.036], [-0.492, 13.368, 8.036], [4.383, 2.569, 8.097], [3.559, 9.754, 8.097], [2.993, 4.809, 8.265], [2.168, 11.994, 8.265], [4.981, 6.298, 8.513], [4.156, 13.482, 8.513], [2.007, 1.771, 8.852], [1.182, 8.956, 8.852], [5.892, 4.106, 9.538], [5.045, 11.306, 9.539], [2.09, 6.787, 9.863], [1.194, 13.961, 9.91], [4.849, 1.079, 10.104], [4.078, 8.306, 10.073], [-0.464, 6.839, 10.371], [-1.369, 14.084, 10.303], [3.5, 3.272, 10.294], [2.699, 10.502, 10.302], [1.192, 4.39, 10.366], [0.367, 11.566, 10.385], [-0.123, 2.174, 10.549], [-0.89, 9.355, 10.542], [4.097, 5.631, 10.984], [3.158, 12.894, 11.113], [2.135, 1.572, 11.688], [1.398, 8.869, 11.698], [6.146, 5.311, 12.557], [5.386, 12.33, 12.043], [5.0, 2.915, 12.32], [4.17, 10.104, 12.347], [6.634, 0.51, 12.578], [5.957, 7.867, 12.61], [2.72, 4.047, 12.564], [2.015, 11.27, 12.723], [1.402, 6.194, 12.442], [0.456, 13.297, 12.499], [4.119, 0.527, 12.774], [3.482, 7.569, 12.424], [0.287, 3.243, 12.776], [-0.402, 10.479, 12.902], [3.652, 16.017, 14.839], [6.081, 17.726, 15.195], [3.72, 21.243, 14.987], [8.491, 19.571, 14.889], [6.265, 22.936, 14.744], [4.089, 26.868, 14.757], [8.787, 24.829, 14.912], [8.32, 14.08, 14.952], [3.255, 13.023, 14.171], [6.138, 15.185, 14.679], [3.715, 18.587, 14.695], [8.453, 16.888, 14.419], [5.998, 20.294, 14.705], [3.933, 23.994, 14.838], [8.68, 22.243, 14.639], [6.396, 25.778, 14.837], [4.66, 14.136, 16.848], [7.204, 15.937, 16.943], [4.879, 19.502, 16.946], [9.652, 17.714, 16.836], [7.393, 21.331, 16.851], [5.171, 24.897, 16.957], [2.643, 23.089, 16.932], [7.736, 26.719, 16.918], [9.554, 15.042, 16.81], [4.779, 16.77, 16.937], [2.506, 20.393, 16.892], [7.316, 18.66, 16.936], [5.042, 22.204, 16.874], [2.85, 25.859, 16.791], [7.507, 23.994, 16.84], [6.99, 13.243, 16.871], [3.52, 15.924, 18.952], [6.026, 17.72, 18.952], [3.806, 21.312, 18.952], [8.532, 19.516, 18.952], [6.311, 23.108, 18.952], [4.091, 26.7, 18.952], [8.817, 24.904, 18.952], [8.246, 14.128, 18.952], [3.377, 13.23, 18.952], [5.883, 15.026, 18.952], [3.663, 18.618, 18.952], [8.389, 16.822, 18.952], [6.168, 20.414, 18.952], [3.948, 24.006, 18.952], [8.674, 22.21, 18.952], [6.454, 25.802, 18.952], [4.63, 14.128, 21.057], [7.136, 15.924, 21.057], [4.916, 19.516, 21.057], [9.642, 17.72, 21.057], [7.421, 21.312, 21.057], [5.201, 24.904, 21.057], [2.696, 23.108, 21.057], [7.707, 26.7, 21.057], [9.499, 15.026, 21.057], [4.773, 16.822, 21.057], [2.553, 20.414, 21.057], [7.279, 18.618, 21.057], [5.058, 22.21, 21.057], [2.838, 25.802, 21.057], [7.564, 24.006, 21.057], [6.993, 13.23, 21.057]]}, "run_times": ["search of a film's placings with PET-MAD (128 atoms): 108 s on 16 vCPUs (AMD EPYC).", "r²SCAN+rVV10 relaxation of a slab, 5 runs (64 to 128 atoms): 73 to 822 s each on 16 vCPUs (AMD EPYC, Intel Xeon)."]}